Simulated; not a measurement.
{"formula": "La3CoSiS7", "space_group": "P6_3", "property": "piezoelectric response", "method": {"name": "r²SCAN, from the Berry phases and stresses of strained cells, the Born charges and the vibrations at Γ, at 0 K, with those charges from Berry phases, and with the electronic permittivity in HSE06, in its magnetic order", "program": "dft", "known_error": "In our tests of r²SCAN on three crystals like wurtzite, d₃₃ was 2 to 20% from the measured one, and a soft crystal's coefficients, or those whose electrons' and atoms' parts largely cancel, can be much further off; none of those tests was on a magnet."}, "notes": ["Perturbation theory here doesn't take r²SCAN with spin, so the electronic permittivity, on which k² and g rest in part, is HSE06's. In our tests HSE06's electronic permittivity was 5% below the measured one in MnO, and 7 to 25% below PBEsol+U's in four oxides.", "The coefficients are the independent ones of one domain, in Voigt's notation, with x along a and y in the plane of a and b. e is for a held strain, and d for a free crystal. Both change sign in the inverted crystal.", "The remaining notes are on the crystal's structure and ground state.", "r²SCAN can choose the wrong magnetic order, or give one to a crystal that really has none."], "caution": "The crystal's structure or ground state is in some doubt; see the notes after the results.", "values": {"largest_longitudinal_e_C_per_m2": 0.91, "largest_longitudinal_d_pC_per_N": 16.3, "largest_shear_d_pC_per_N": 19.5, "size_of_hydrostatic_d_pC_per_N": 0.6, "largest_longitudinal_g_mV_m_per_N": 86.0, "largest_thickness_coupling_k2_percent": 4.5, "largest_shear_thickness_coupling_k2_percent": 6.1, "largest_clamped_film_e31f_C_per_m2": 0.83, "largest_harvesting_figure_GPa": 3.9, "e_C_per_m2": {"e14": -0.01, "e15": -0.17, "e31": -0.39, "e33": 0.91}, "d_pC_per_N": {"d14": -0.4, "d15": -4.5, "d31": -7.8, "d33": 16.3}, "elastic_constants_GPa": {"C11": 110, "C12": 43.6, "C13": 49.5, "C33": 103, "C44": 37.2}}, "structure": {"cell": {"a": 10.337, "c": 5.759}, "sites": [["La", "6c", 0.1236, 0.3555, 0], ["Co", "2a", 0, 0, 0.2572], ["Si", "2b", "1/3", "2/3", 0.584], ["S", "2b", "1/3", "2/3", 0.2205], ["S", "6c", 0.0816, 0.2361, 0.4836], ["S", "6c", 0.1152, 0.5898, 0.7216]], "relaxed_in": "r²SCAN", "starting_structure": "a calculated one from the Materials Project"}, "ground_state": {"method": "r²SCAN", "program": "dft", "energy_above_hull_meV_per_atom": 9, "magnetic_order": "antiferromagnetic"}, "notes_on_the_results": {"notes": ["The longitudinal e is largest in size along c, at +0.91 C/m². Of that, +0.21 comes from the electrons with the atoms held, and +0.70 from the atoms' shifts, to which the vibration at 126 cm⁻¹ (92% S, by kinetic energy) gives +0.40.", "A plate's most nearly longitudinal thickness vibration has a coupling k² of up to 4.5%, with the plate's normal along c. Along it, the static permittivity with the cell held is 19.1, and the stiffness against stretching is 103 GPa. A shear thickness vibration's k² is up to 6.1%, with the normal along any direction 34° from c. Its motion is along (x, y, z) = (0.80, 0.00, −0.60) if the normal lies between x and z, with an e of 0.55 C/m² in size and a stiffness at zero field of 29.4 GPa. The static permittivity along that normal is 17.6.", "In a film that its substrate holds in the plane, the transverse coefficient e₃₁,f, which is the charge on its faces for a stretch in the plane, is up to 0.83 C/m² in size, with the film's normal along c. With that normal, e₃₁,f is −0.83 C/m² for any stretch in the plane. Of the −0.83, −0.17 comes from the electrons with the atoms held, and −0.66 from the atoms' shifts, to which the vibration at 139 cm⁻¹ (49% S and 46% La, by kinetic energy) gives −0.41. The harvesting figure e₃₁,f²/ε is up to 3.9 GPa, with the normal along c, where the film's relative permittivity is 20.0.", "In size, the largest longitudinal d is 16.3 pC/N, along c. The largest voltage coefficient g of a plate with electrodes on its faces, which is d over the free crystal's permittivity, both along its normal, is 86.0 mV m/N, along c. The largest shear coefficient of any cut is 19.5 pC/N in size, with the field along any direction 34° from c, and the shear in a plane that contains the field. The hydrostatic coefficient, which is the polarisation that an equal pressure on all sides gives, is 0.6 pC/N in size. For a field along the polar axis, in whichever sense gives the larger result, the least of the three principal strain coefficients is −7.8 pC/N.", "For comparison, the crystal was relaxed again and calculated wholly in PBEsol, with a U of 3.32 eV on Co. Its volume there is 4.0% smaller. Its gap on the k-mesh is then 1.15 eV. That gives a largest longitudinal e of 0.56 C/m² and d of 10.4 pC/N. That relaxation, and any run in PBEsol with phonons or Berry phases, count in this record's times, but not in its values.", "The remaining notes are on the crystal's structure and ground state.", "Without a U, the gap in r²SCAN of a compound with moments on an open d shell can be several times too narrow."]}, "run_times": {"this_property": ["r²SCAN finite-difference Γ-point phonons with their ground state (24 atoms, 112 k-points, spin-polarised): 80 min on 16 vCPUs (Intel Xeon).", "r²SCAN single point with Berry-phase polarisation, 30 runs (24 atoms, spin-polarised): from 35 s (200 k-points) to 3.2 min (112 k-points) on 16 vCPUs, summing to 61 min.", "HSE06 single point (24 atoms, 36 k-points, spin-polarised): 5.7 min on 16 vCPUs (Intel Xeon).", "HSE06 DFPT permittivity and Born charges with their ground state (24 atoms, 36 k-points, further k-points of its own for the field's response, spin-polarised): 38 min on 32 vCPUs (Intel Xeon).", "PBEsol+U single point (24 atoms, 36 k-points, spin-polarised): 61 s on 4 vCPUs (Intel Xeon).", "PBEsol+U single point (24 atoms, 112 k-points, spin-polarised): 33 s on 16 vCPUs (Intel Xeon).", "PBEsol+U relaxation (24 atoms, 36 k-points, spin-polarised, 6 steps): 16 s on 16 vCPUs (AMD EPYC).", "PBEsol+U single point with band energies, 3 runs (24 atoms, 112 k-points, spin-polarised): from 24 s (bands at 26 k-points) to 90 s (bands at 42 k-points) on 16 vCPUs, summing to 3.4 min.", "PBEsol+U DFPT Γ-point phonons, permittivity and Born charges with their ground state (24 atoms, 54 k-points, further k-points of its own for the field's response, spin-polarised): 4.0 min on 16 vCPUs (AMD EPYC).", "PBEsol+U single point with Berry-phase polarisation, 5 runs (24 atoms, 96 k-points, spin-polarised): 36 s to 2.1 min each on 16 vCPUs, summing to 5.2 min.", "Together these used 63 vCPU-hours."]}}